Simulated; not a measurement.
{"formula": "Cu3AuS2", "space_group": "P1", "property": "band gap under pressure", "method": {"name": "r²SCAN, from cells of slightly less and more volume with the shape and atoms relaxed, at 0 K", "program": "dft", "known_error": "In our tests of r²SCAN on nine mostly stiff crystals without moments, the gap's dE/d ln V was on average 1.0 eV from the measured one and its dE/dP 7 meV per GPa, though a soft crystal's error per GPa can be many times that."}, "notes": ["The slopes leave out spin–orbit coupling, which can change them.", "The remaining notes are on the crystal's structure and ground state.", "r²SCAN puts Cu's and Ag's filled d levels too high, so such a compound's gap is typically 0.6 to 1.1 eV too narrow, and can close."], "values": {"gap_slope_with_pressure_meV_per_GPa": -90.5, "gap_slope_with_log_volume_eV": 4.56, "least_direct_gap_slope_with_log_volume_eV": 1.46, "hydrostatic_bulk_modulus_GPa": 50.4}, "structure": {"cell": {"a": 4.015, "b": 4.547, "c": 5.902, "alpha": 86.36, "beta": 88.67, "gamma": 77.95}, "sites": [["Cu", "1a", 0, 0, 0], ["Cu", "1a", 0.2867, 0.4772, 0.5858], ["Cu", "1a", 0.5649, 0.4271, 0.1937], ["Au", "1a", 0.7389, 0.9255, 0.5813], ["S", "1a", 0.4462, 0.1893, 0.8871], ["S", "1a", 0.992, 0.6392, 0.2781]], "relaxed_in": "r²SCAN", "starting_structure": "a calculated one from the Alexandria database"}, "ground_state": {"method": "r²SCAN", "program": "dft", "energy_above_hull_meV_per_atom": 48, "band_gap_eV": 0.56, "band_gap_with_spin_orbit_eV": 0.5, "magnetic_order": "none"}, "notes_on_the_results": {"notes": ["With 2% less and more volume (steps of 0.02 in ln V), and the shape and atoms relaxed, the pressure changes by +1.10 and −0.91 GPa, which is a bulk modulus of 50.4 GPa. Each 1% of volume changes a by 0.08%, b by 1.16% and c by −0.13%, and the angles too.", "The r²SCAN gap changes by −92 meV when squeezed and by +90 meV when stretched, so dE/d ln V is 4.56 eV and dE/dP is −90.5 meV per GPa.", "The least direct gap changes by −28 meV when squeezed and by +31 meV when stretched, so its dE/d ln V is 1.46 eV and its dE/dP is −29.1 meV per GPa."]}, "run_times": {"this_property": ["r²SCAN relaxation in a fixed cell, 11 runs (6 atoms, 360 k-points): from 11 s (2 steps) to 26 s (5 steps) on 16 vCPUs (AMD EPYC), summing to 3.5 min.", "r²SCAN single point with band energies, 3 runs (6 atoms, 224 k-points): from 22 s (bands at 147 k-points) to 24 s (bands at 132 k-points) on 4 vCPUs (AMD EPYC), summing to 68 s.", "Together these used 61 vCPU-minutes."]}}